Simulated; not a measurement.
{"formula": "MnSbF2", "space_group": "R-3m", "property": "Mössbauer parameters", "of": {"nucleus": "121Sb"}, "method": {"name": "r²SCAN+rVV10", "program": "dft", "known_error": "In our tests its isomer shifts missed 16 measured ones by 0.5 mm/s on average, and its quadrupole couplings missed 83 measured ones of various elements, three of them Sb's, by 10% in the median."}, "notes": ["The hyperfine field rests on the calculated magnetic order, leaves out its orbital and dipolar parts, and isn't given as a value. At Sb in Pd₂MnSb it was 15% too large (Phys. Rev. C 13, OSTI 7362589).", "The isomer shift is against InSb, from the density at the nucleus by a straight line that is fitted to the measured shifts of 16 sites. In our tests that line put InSb itself at +0.47 mm/s, and not at zero. How well it ranks similar crystals hasn't been tested.", "Spin–orbit coupling is left out, which can move the gradients at and beside Sb. In our tests it moved some heavy elements' by next to nothing, and Bi's in Bi₂Se₃ by over half.", "The remaining notes are on the crystal's structure and ground state.", "r²SCAN+U+rVV10 can choose the wrong magnetic order, or give one to a crystal that really has none."], "caution": "Some of these results are doubtful; see the notes after them.", "values": {"sites": {"Sb": {"isomer_shift_mm_per_s": -4.09, "quadrupole_coupling_mm_per_s": null, "contact_hyperfine_field_T": null}}}, "structure": {"cell": {"a": 3.224, "c": 26.489}, "sites": [["Mn", "3a", 0, 0, 0], ["Sb", "3b", 0, 0, 0.5], ["F", "6c", 0, 0, 0.3709]], "relaxed_in": "r²SCAN+U+rVV10 (U = 1.7 eV on Mn)", "starting_structure": "a calculated one from the Alexandria database"}, "ground_state": {"method": "r²SCAN+U+rVV10", "program": "dft", "energy_above_hull_meV_per_atom": 315, "magnetic_order": "ferromagnetic", "kind_of_order_is_decided_in_this_method": false}, "notes_on_the_results": {"notes": ["The parameters are for atoms at rest. Velocities are for the γ ray of 37.13 keV. They are calculated without the U, on the structure and in the magnetic order that r²SCAN+U+rVV10 gave.", "At Sb the quadrupole coupling comes out as 5.45 mm/s in size. That isn't given as a value, since a coarser mesh of k-points changes it by 1.71 mm/s.", "At Sb the calculation gives a contact hyperfine field of zero.", "The remaining notes are on the crystal's structure and ground state.", "The magnetic order is undecided, since the lowest states are too close to rank with confidence.", "The electrons with a U may settle in several states, and this is the lowest that a search found in this cell.", "The crystal comes out as a metal with its U, which suits insulators: a U favours moments, and an order of charges or orbitals that would open a gap can be missed."]}, "run_times": {"this_property": ["r²SCAN+rVV10 single point (4 atoms, 121 k-points, spin-polarised): 15 s on 4 vCPUs (AMD EPYC).", "r²SCAN+rVV10 single point (4 atoms, 2,646 k-points, spin-polarised): 27 s on 16 vCPUs (AMD EPYC).", "r²SCAN+rVV10 single point with electric field gradients, 2 runs (4 atoms, spin-polarised): 42 s (5,488 k-points) and 2.2 min (15,125 k-points) on 16 vCPUs (AMD EPYC).", "Together these used 55 vCPU-minutes."]}}